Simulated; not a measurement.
{"formula": "Ni2Rh9Cu", "space_group": "P4/mmm", "property": "orbital make-up of the electronic states", "method": {"name": "r²SCAN, with Löwdin's projections of the states", "program": "our DFT code", "known_error": "In our tests on 61 crystals, our DFT code and VASP agreed within 0.05 eV on a centre and 1 point on a share nine times in ten, but another choice of orbitals often changes a share by 10 to 60% of itself, and typically moves a centre by 0.1 eV, or by 0.3 for an early metal's d and 0.7 for a metal's p."}, "notes": ["Our DFT code projects the states on free atoms' orbitals, made orthogonal by Löwdin's method, and our own script averages over energy, so counts and shares are approximate.", "A shell's centre is the mean energy of the middle 80% of its filled states, over all its element's atoms, and its marks are the means around their 10% and 90% points. Its count includes its share of the bonds, so a formally empty shell has one too.", "Energies are from the Fermi level, and states are counted down to −12 eV. A shell may have gaps between its marks, so its centre is a mean and needn't be a level. Weight in a distant band can pull a mark far out, and the centre too.", "Densities of states are of both spins, and are converged to about 5%, except beside narrow peaks and in dips. Those at the Fermi level are averaged over about 0.1 eV, so beside a steep edge they take in its tail.", "The rest of the states lies in shells that aren't named, such as most elements' outer s, or in no orbital, as between the atoms. Most metals' empty p shells aren't projected on, so their neighbours' counts and shares take in part of that weight.", "The remaining notes are on the crystal's structure and ground state.", "r²SCAN can give a metal moments that are too large, or that the real one lacks, and can choose the wrong order."], "values": {"filled_shells": {"Ni 3d": {"electrons_per_atom": 8.7, "centre_eV": -2.37, "lower_mark_eV": -4.5, "upper_mark_eV": -0.8}, "Rh 4d": {"electrons_per_atom": 8.2, "centre_eV": -2.99, "lower_mark_eV": -5.3, "upper_mark_eV": -0.6}, "Cu 3d": {"electrons_per_atom": 9.7, "centre_eV": -2.88, "lower_mark_eV": -4.5, "upper_mark_eV": -1.3}}, "states_at_the_fermi_level_per_eV_per_atom": 0.95, "mean_states_per_eV_per_atom_in_ranges_from_the_fermi_level": {"−1.5 to 0 eV": 1.45, "−0.3 to 0 eV": 1.0, "0 to 0.3 eV": 1.12, "0 to 1.5 eV": 0.9}, "shares_at_the_fermi_level_percent": {"Rh 4d": 79, "Ni 3d": 11, "Cu 3d": 3, "the rest": 7}, "states_at_the_fermi_level_per_eV_per_atom_of_its_element": {"Ni 3d": 0.63, "Rh 4d": 1.0, "Cu 3d": 0.33}}, "structure": {"cell": {"a": 3.752, "c": 11.267}, "sites": [["Ni", "2g", 0, 0, 0.3321], ["Rh", "1c", 0.5, 0.5, 0], ["Rh", "2e", 0, 0.5, 0.5], ["Rh", "2h", 0.5, 0.5, 0.3346], ["Rh", "4i", 0, 0.5, 0.1692], ["Cu", "1a", 0, 0, 0]], "relaxed_in": "r²SCAN", "starting_structure": "a calculated one from the Alexandria database"}, "ground_state": {"method": "r²SCAN", "program": "our DFT code", "energy_above_hull_meV_per_atom": 43, "magnetic_order": "ferromagnetic"}, "notes_on_the_results": {"notes": ["Within 1.5 eV of the Fermi level the density of states, per eV and atom and averaged over about 0.1 eV, is highest (2.13) at −0.80 eV. Within 1.5 eV of the Fermi level it is lowest (0.41) at the upper end of that range."]}, "run_times": {"this_property": ["Our DFT code, r²SCAN single point with density of states (12 atoms, 400 k-points, 1,944-point k-mesh for the density of states, spin-polarised): 92 s on 16 vCPUs (Intel Xeon)."]}}